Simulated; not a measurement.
{"material": "amorphous In₀.₈Mg₀.₂O₁.₄ on GaN", "family": "amorphous insulators on GaN and silicon carbide", "design": {"channel": "GaN", "host": "In", "guest": "Mg", "share": 0.2, "nitrogen": 0}, "what": "one cell of amorphous In₀.₈Mg₀.₂O₁.₄", "formula": "In40Mg10O70", "method": "Quenched from the melt with the learned potential PET-MAD, which also gave the vibrations, and relaxed with its cell in r²SCAN (our DFT code). The gap with vibrations is from one snapshot, so its difference from the gap at rest is noisy. A gap is at Γ. It passes over one filled level for every 20 anions, and up to as many empty ones that are spread over fewer than ten atoms. The optical permittivity is from r²SCAN in VASP.", "check_against_measurements": {"summary": "Barriers for holes were compared with 18 photoemission values from three groups, mostly of simple oxides on GaN. A change of insulator within one group's values was 0.63 eV off, against 1.03 eV for predicting no change, but among the metal oxides alone it was hardly better than predicting no change. Barriers for electrons failed the same check (1.6 eV off, no better than no change), and oxynitrides, the interface's own dipole and the other properties are unchecked.", "properties": {"barrier for holes": {"bar": "missed, with an error in a change of 0.63 eV, where 0.5 was allowed and predicting no change gives 1.03", "least_change_taken_as_resolved": "0.65 eV"}}, "failed": {"barrier for electrons": "an error in a change of 1.63 eV, against a bar of 0.50 and 1.60 for predicting no change"}}, "known_limit": "Against 12 measured cases on GaN and SiC, ten of this method's conduction edges were within about 0.8 eV, as often high as low. MgO's was about 3 eV too low, and that of an oxide of Al and Ti 1.5 eV too high. So a change in the barrier for electrons between insulators was no better than predicting none.", "caveats": ["By our own rule, a cell is partly crystallised if its cations' strongest Bragg peak is over half a perfect crystal's. Glassy ones have 0.15 to 0.4 of it, and some lie between.", "The hybrid's gaps of these glasses can miss those of real films by about 2 eV either way. Silica's is 9.9 eV against a measured 8.9 (Afanas'ev and Stesmans, 2000), and MgO's barriers on GaN are 2.3 eV for holes and 0.1 for electrons, against a measured 1.2 and 2.8 (Supardan and colleagues, 2019)."], "quench_ps": 14.1, "partly_crystallised": false, "density_g_cm3": 6.153, "optical_permittivity_zz": 4.256, "gap_ev": {"r2scan": 1.526, "hse06": 2.48, "dielectric_dependent_pbe0": 3.065, "dielectric_dependent_pbe0_with_vibrations": 2.912}, "cations": {"In": {"anions_around": 5.375, "median_bond_angstrom": 2.143}, "Mg": {"anions_around": 4.9, "median_bond_angstrom": 2.063}}, "largest_force_left_ev_angstrom": 0.046, "structure_from_learned_potential": {"lattice_angstrom": [[11.726, 0.0, 0.0], [0.0, 11.726, 0.0], [0.0, 0.0, 11.726]], "sites_fractional": [["O", 0.3824, 0.7393, 0.7307], ["O", 0.2595, 0.2603, 0.1763], ["Mg", 0.5999, 0.5294, 0.0083], ["O", 0.5642, 0.6196, 0.8319], ["O", 0.8839, 0.5867, 0.5336], ["In", 0.9022, 0.7964, 0.9445], ["In", 0.3841, 0.9184, 0.7951], ["O", 0.7232, 0.824, 0.8903], ["O", 0.843, 0.3528, 0.0847], ["Mg", 0.1672, 0.0504, 0.7153], ["O", 0.9254, 0.6729, 0.8049], ["O", 0.378, 0.4436, 0.6588], ["In", 0.0945, 0.2112, 0.5137], ["O", 0.7229, 0.4892, 0.6925], ["In", 0.6236, 0.0149, 0.2323], ["O", 0.6199, 0.9551, 0.0701], ["In", 0.7487, 0.632, 0.8053], ["O", 0.1464, 0.0432, 0.536], ["O", 0.2066, 0.2116, 0.682], ["In", 0.548, 0.2711, 0.0721], ["In", 0.0886, 0.2987, 0.7921], ["Mg", 0.9721, 0.709, 0.6193], ["In", 0.7285, 0.3961, 0.2675], ["In", 0.1861, 0.3995, 0.068], ["In", 0.4208, 0.509, 0.485], ["O", 0.3109, 0.8313, 0.4183], ["O", 0.2703, 0.9274, 0.6612], ["O", 0.0742, 0.6939, 0.2395], ["In", 0.9081, 0.5267, 0.088], ["O", 0.0731, 0.8541, 0.0319], ["Mg", 0.7047, 0.5969, 0.5258], ["O", 0.6858, 0.1896, 0.974], ["O", 0.7695, 0.5314, 0.9569], ["In", 0.0265, 0.0204, 0.9504], ["O", 0.1916, 0.2861, 0.9382], ["In", 0.7921, 0.1277, 0.4365], ["Mg", 0.2975, 0.989, 0.4968], ["O", 0.401, 0.1164, 0.5371], ["O", 0.4257, 0.6206, 0.3412], ["O", 0.5376, 0.276, 0.6786], ["In", 0.2543, 0.8619, 0.0172], ["In", 0.2791, 0.1484, 0.0101], ["In", 0.3891, 0.6545, 0.8858], ["In", 0.764, 0.8503, 0.4496], ["O", 0.1466, 0.4595, 0.7658], ["In", 0.5518, 0.0278, 0.5802], ["O", 0.5353, 0.1682, 0.2152], ["O", 0.5451, 0.5868, 0.5798], ["O", 0.8123, 0.2417, 0.2968], ["O", 0.5965, 0.6757, 0.1156], ["In", 0.1701, 0.387, 0.3134], ["O", 0.0569, 0.1359, 0.0893], ["In", 0.9516, 0.2477, 0.1847], ["In", 0.5676, 0.184, 0.8301], ["In", 0.2487, 0.7603, 0.6042], ["O", 0.8705, 0.7127, 0.096], ["O", 0.747, 0.0672, 0.7895], ["O", 0.9008, 0.8518, 0.5708], ["O", 0.0927, 0.7669, 0.4827], ["O", 0.8279, 0.5441, 0.251], ["In", 0.157, 0.4895, 0.5865], ["In", 0.5429, 0.4618, 0.7348], ["O", 0.2773, 0.6079, 0.5126], ["In", 0.9539, 0.6189, 0.3654], ["O", 0.4594, 0.3395, 0.4418], ["O", 0.9379, 0.1018, 0.5367], ["O", 0.5025, 0.9084, 0.2959], ["O", 0.8819, 0.9628, 0.051], ["O", 0.5069, 0.8563, 0.5654], ["O", 0.8934, 0.3188, 0.7916], ["In", 0.7746, 0.3503, 0.9199], ["O", 0.233, 0.0072, 0.8871], ["O", 0.9419, 0.9161, 0.8189], ["O", 0.7124, 0.7394, 0.6615], ["In", 0.8609, 0.4166, 0.6105], ["In", 0.8754, 0.1542, 0.703], ["O", 0.2536, 0.5175, 0.189], ["O", 0.6066, 0.1456, 0.4418], ["In", 0.1626, 0.0997, 0.2387], ["O", 0.5129, 0.0301, 0.7576], ["O", 0.44, 0.1947, 0.9575], ["O", 0.0498, 0.9672, 0.2963], ["O", 0.0299, 0.1248, 0.7973], ["Mg", 0.7364, 0.6908, 0.2258], ["In", 0.2105, 0.6886, 0.3581], ["In", 0.0933, 0.608, 0.8435], ["O", 0.2996, 0.7592, 0.1708], ["In", 0.4224, 0.6147, 0.1665], ["In", 0.4343, 0.1794, 0.3599], ["In", 0.7406, 0.0149, 0.962], ["In", 0.3553, 0.2743, 0.6118], ["O", 0.0433, 0.4027, 0.1833], ["O", 0.7227, 0.9857, 0.5676], ["O", 0.7801, 0.2553, 0.582], ["Mg", 0.5417, 0.7268, 0.6706], ["In", 0.62, 0.3074, 0.5207], ["O", 0.2228, 0.6933, 0.9416], ["O", 0.0711, 0.2256, 0.3344], ["In", 0.4934, 0.7741, 0.4091], ["O", 0.6, 0.4197, 0.1477], ["O", 0.595, 0.3749, 0.8913], ["O", 0.427, 0.8286, 0.9472], ["O", 0.1204, 0.6609, 0.6772], ["O", 0.0984, 0.5248, 0.4088], ["In", 0.0256, 0.9348, 0.4701], ["Mg", 0.589, 0.8069, 0.0068], ["O", 0.3041, 0.0616, 0.341], ["O", 0.4247, 0.5351, 0.0087], ["O", 0.8684, 0.7733, 0.3219], ["In", 0.7892, 0.8959, 0.7162], ["O", 0.2776, 0.005, 0.1225], ["O", 0.7022, 0.4404, 0.4408], ["In", 0.9714, 0.8471, 0.1907], ["Mg", 0.1662, 0.6491, 0.1068], ["Mg", 0.3424, 0.9143, 0.2566], ["O", 0.6645, 0.7131, 0.3954], ["O", 0.0677, 0.5416, 0.0082], ["O", 0.23, 0.342, 0.4807], ["O", 0.0233, 0.3536, 0.5978], ["O", 0.7678, 0.9871, 0.3277]]}, "structure_after_r2scan": {"lattice_angstrom": [[11.992, 0.02, -0.195], [0.02, 11.708, -0.001], [-0.195, -0.001, 11.451]], "sites_fractional": [["O", 0.3818, 0.7211, 0.7146], ["O", 0.2633, 0.2792, 0.2232], ["Mg", 0.6043, 0.5353, 0.0085], ["O", 0.5696, 0.6184, 0.8311], ["O", 0.8754, 0.5907, 0.537], ["In", 0.8965, 0.7989, 0.9404], ["In", 0.3981, 0.9051, 0.7729], ["O", 0.7185, 0.835, 0.8926], ["O", 0.837, 0.3618, 0.0973], ["Mg", 0.1773, 0.0433, 0.7153], ["O", 0.9256, 0.6707, 0.8078], ["O", 0.3857, 0.4444, 0.6677], ["In", 0.0864, 0.2074, 0.5226], ["O", 0.7367, 0.4649, 0.7141], ["In", 0.6095, 0.0369, 0.2433], ["O", 0.6165, 0.9596, 0.0806], ["In", 0.7528, 0.6224, 0.8049], ["O", 0.1445, 0.0424, 0.537], ["O", 0.2167, 0.2072, 0.6991], ["In", 0.5507, 0.2827, 0.0636], ["In", 0.0938, 0.2924, 0.8049], ["Mg", 0.9549, 0.7079, 0.6351], ["In", 0.7376, 0.4041, 0.2632], ["In", 0.194, 0.4008, 0.0816], ["In", 0.4144, 0.5128, 0.4925], ["O", 0.3133, 0.8308, 0.4157], ["O", 0.2697, 0.9156, 0.6503], ["O", 0.0767, 0.6893, 0.233], ["In", 0.9178, 0.5304, 0.0948], ["O", 0.0787, 0.8601, 0.0234], ["Mg", 0.7041, 0.6045, 0.5138], ["O", 0.6884, 0.1917, 0.9826], ["O", 0.7742, 0.5364, 0.9647], ["In", 0.0171, 0.023, 0.9536], ["O", 0.2024, 0.2792, 0.9567], ["In", 0.7909, 0.1285, 0.4413], ["Mg", 0.2921, 0.991, 0.4917], ["O", 0.3974, 0.1213, 0.5287], ["O", 0.4285, 0.626, 0.3449], ["O", 0.543, 0.274, 0.6758], ["In", 0.2582, 0.8626, 0.0026], ["In", 0.3017, 0.1351, 0.9791], ["In", 0.3892, 0.6458, 0.877], ["In", 0.7662, 0.8575, 0.4404], ["O", 0.1514, 0.4542, 0.7728], ["In", 0.5467, 0.029, 0.5622], ["O", 0.5076, 0.1778, 0.2023], ["O", 0.5553, 0.5763, 0.5781], ["O", 0.8126, 0.2475, 0.3053], ["O", 0.5969, 0.68, 0.1156], ["In", 0.1559, 0.3831, 0.3287], ["O", 0.045, 0.1423, 0.0912], ["In", 0.9451, 0.2499, 0.1905], ["In", 0.5838, 0.1725, 0.8225], ["In", 0.2391, 0.7503, 0.5939], ["O", 0.8766, 0.7148, 0.0941], ["O", 0.7468, 0.0736, 0.7944], ["O", 0.8992, 0.8515, 0.5687], ["O", 0.0931, 0.7628, 0.4666], ["O", 0.8342, 0.5526, 0.2565], ["In", 0.1443, 0.483, 0.5911], ["In", 0.553, 0.4549, 0.7365], ["O", 0.2614, 0.5946, 0.497], ["In", 0.9636, 0.6335, 0.3755], ["O", 0.4532, 0.3461, 0.4404], ["O", 0.9361, 0.0979, 0.5441], ["O", 0.498, 0.9236, 0.3082], ["O", 0.8837, 0.9609, 0.055], ["O", 0.5096, 0.8532, 0.5747], ["O", 0.9092, 0.2959, 0.8298], ["In", 0.7771, 0.3554, 0.9211], ["O", 0.2602, 0.9959, 0.8686], ["O", 0.9304, 0.9196, 0.8147], ["O", 0.7155, 0.7325, 0.6624], ["In", 0.8516, 0.4151, 0.5845], ["In", 0.8807, 0.1561, 0.7129], ["O", 0.2569, 0.5329, 0.1918], ["O", 0.6066, 0.1451, 0.4269], ["In", 0.1555, 0.1012, 0.2326], ["O", 0.5186, 0.025, 0.7465], ["O", 0.4506, 0.2004, 0.9377], ["O", 0.054, 0.9651, 0.2952], ["O", 0.0439, 0.1142, 0.7988], ["Mg", 0.7416, 0.6956, 0.2213], ["In", 0.2242, 0.6932, 0.3382], ["In", 0.0931, 0.605, 0.8428], ["O", 0.303, 0.766, 0.1661], ["In", 0.4281, 0.615, 0.1661], ["In", 0.3973, 0.205, 0.3378], ["In", 0.7377, 0.0159, 0.9747], ["In", 0.356, 0.2729, 0.6206], ["O", 0.0462, 0.3998, 0.1804], ["O", 0.7158, 0.9842, 0.5636], ["O", 0.774, 0.2508, 0.5867], ["Mg", 0.547, 0.7161, 0.6735], ["In", 0.6141, 0.3042, 0.5104], ["O", 0.2267, 0.6919, 0.9333], ["O", 0.0629, 0.2203, 0.339], ["In", 0.4956, 0.7795, 0.4099], ["O", 0.5983, 0.4283, 0.1543], ["O", 0.6007, 0.3817, 0.9025], ["O", 0.4294, 0.821, 0.9366], ["O", 0.1102, 0.6572, 0.6715], ["O", 0.0622, 0.4964, 0.4244], ["In", 0.0235, 0.932, 0.4713], ["Mg", 0.586, 0.8129, 0.0071], ["O", 0.2943, 0.0609, 0.3348], ["O", 0.4285, 0.5326, 0.0073], ["O", 0.8728, 0.7803, 0.3201], ["In", 0.777, 0.8993, 0.7159], ["O", 0.2748, 0.0131, 0.1092], ["O", 0.7105, 0.4378, 0.4459], ["In", 0.9768, 0.8461, 0.1877], ["Mg", 0.169, 0.6537, 0.0975], ["Mg", 0.3432, 0.9217, 0.2513], ["O", 0.6645, 0.7213, 0.3887], ["O", 0.0712, 0.5407, 0.0087], ["O", 0.2214, 0.337, 0.4982], ["O", 0.0096, 0.3406, 0.6162], ["O", 0.7641, 0.9953, 0.3204]]}, "run_times": ["r²SCAN and HSE06 on the channel's crystal in our DFT code (4 atoms): 11 s on 16 vCPUs (Intel Xeon).", "melt, quench and vibrations of the glass with PET-MAD, 6 runs (120 atoms): 2,416 to 3,695 s each on 4 vCPUs (AMD EPYC).", "r²SCAN relaxation of the glass in our DFT code, 6 runs (120 atoms): 203 to 522 s each on 16 vCPUs (AMD EPYC).", "levels of the glass in our DFT code, once with HSE06 and twice with dielectric-dependent PBE0, 6 runs (120 atoms): 329 to 524 s each on 16 vCPUs (AMD EPYC).", "melt and quench of the insulator on the channel with PET-MAD, 10 runs (297 atoms): 944 to 2,157 s each on 16 vCPUs (AMD EPYC, Intel Xeon).", "r²SCAN relaxation of the stack in our DFT code, 10 runs (387 atoms): 360 to 776 s each on 16 vCPUs (AMD EPYC, Intel Xeon)."]}